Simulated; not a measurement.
{"formula": "Zn2TeSe", "space_group": "I-42d", "property": "infrared spectrum", "method": {"name": "r²SCAN+rVV10, from the harmonic vibrations at Γ and the Born charges, with the response to a field in r²SCAN", "program": "dft", "known_error": "In our tests of r²SCAN on 200 measured infrared and Raman lines of 41 crystals, half of the frequencies were within 1.6% and nine in ten within 7%, soft ones worst, but no intensity was compared with a measurement."}, "notes": ["By symmetry, the optical modes are A1 + 3B1, seen in Raman spectra alone; 3B2 + 6E, seen in both Raman and infrared spectra; and 2A2, seen in neither.", "Only a few kinds of bond are examined in naming a mode's motion, so it may also stretch others.", "The lines are at their harmonic, transverse frequencies. Stability away from Γ wasn't calculated. Intensities are areas, averaged over directions and for a mole of the formula as it's written. A relative one has the largest as 100, and is null where symmetry forbids the line. Brackets give the direction of the field that is absorbed. Only the main shares of the kinetic energy are given.", "The values leave out spin–orbit coupling.", "The remaining notes are on the crystal's structure and ground state.", "The gap in r²SCAN+rVV10 is typically 20 to 30% too narrow, by our tests.", "With spin–orbit coupling a gap in r²SCAN+rVV10 is usually too narrow, so it needn't be nearer the real one than the gap without."], "caution": "The crystal's structure or ground state is in some doubt; see the notes after the results.", "structure": {"cell": {"a": 5.861, "c": 11.712}, "sites": [["Zn", "8d", 0.274, 0.25, 0.125], ["Te", "4a", 0, 0, 0], ["Se", "4b", 0, 0, 0.5]], "relaxed_in": "r²SCAN+rVV10", "starting_structure": "a calculated one from the Alexandria database"}, "values": {"infrared_active_lines": 9, "strongest_line_cm-1": 197, "its_intensity_km_per_mol": 212, "total_intensity_km_per_mol": 637, "highest_polar_longitudinal_frequency_cm-1": 235, "lines": [{"frequency_cm-1": 62, "symmetry": "E (⊥ c)", "relative_intensity": 0, "raman_active": true, "kinetic_energy": "Zn 52%, Te 35%"}, {"frequency_cm-1": 77, "symmetry": "E (⊥ c)", "relative_intensity": 0, "raman_active": true, "kinetic_energy": "Zn 63%, Se 21%, Te 15%"}, {"frequency_cm-1": 84, "symmetry": "B1", "relative_intensity": null, "raman_active": true, "kinetic_energy": "Zn 49%, Te 38%"}, {"frequency_cm-1": 84, "symmetry": "B2 (∥ c)", "relative_intensity": 0, "raman_active": true, "kinetic_energy": "Zn 53%, Te 24%, Se 23%"}, {"frequency_cm-1": 155, "symmetry": "E (⊥ c)", "relative_intensity": 3, "raman_active": true, "kinetic_energy": "Te 54%, Se 36%", "motion": "stretches Zn–Te"}, {"frequency_cm-1": 167, "symmetry": "B1", "relative_intensity": null, "raman_active": true, "kinetic_energy": "Te 57%, Se 26%, Zn 17%", "motion": "stretches Zn–Te"}, {"frequency_cm-1": 172, "symmetry": "A2", "relative_intensity": null, "raman_active": false, "kinetic_energy": "Zn 100%", "motion": "stretches Zn–Te"}, {"frequency_cm-1": 172, "symmetry": "A1", "relative_intensity": null, "raman_active": true, "kinetic_energy": "Zn 100%"}, {"frequency_cm-1": 182, "symmetry": "B2 (∥ c)", "relative_intensity": 43, "raman_active": true, "kinetic_energy": "Zn 63%, Te 37%", "motion": "stretches Zn–Te"}, {"frequency_cm-1": 184, "symmetry": "E (⊥ c)", "relative_intensity": 57, "raman_active": true, "kinetic_energy": "Zn 53%, Te 46%", "motion": "stretches Zn–Te"}, {"frequency_cm-1": 193, "symmetry": "A2", "relative_intensity": null, "raman_active": false, "kinetic_energy": "Zn 100%", "motion": "stretches Zn–Se"}, {"frequency_cm-1": 197, "symmetry": "E (⊥ c)", "relative_intensity": 100, "raman_active": true, "kinetic_energy": "Se 46%, Zn 46%", "motion": "stretches Zn–Se"}, {"frequency_cm-1": 201, "symmetry": "B1", "relative_intensity": null, "raman_active": true, "kinetic_energy": "Se 62%, Zn 34%", "motion": "stretches Zn–Se"}, {"frequency_cm-1": 209, "symmetry": "B2 (∥ c)", "relative_intensity": 57, "raman_active": true, "kinetic_energy": "Se 54%, Zn 45%", "motion": "stretches Zn–Se"}, {"frequency_cm-1": 215, "symmetry": "E (⊥ c)", "relative_intensity": 41, "raman_active": true, "kinetic_energy": "Se 59%, Zn 38%", "motion": "stretches Zn–Se"}]}, "ground_state": {"method": "r²SCAN+rVV10", "program": "dft", "energy_above_hull_meV_per_atom": 14, "magnetic_order": "none"}, "notes_on_the_results": {"notes": ["The Born charges, as means over directions and each element's atoms, are 2.04 for Zn, −1.80 for Te and −2.27 for Se.", "The remaining notes are on the crystal's structure and ground state.", "Learned potentials relaxed some other structures of this formula and put them higher, and DFT didn't calculate them, so one may still be lower."]}, "run_times": {"this_property": ["r²SCAN+rVV10 finite-difference Γ-point phonons with their ground state (8 atoms, 75 k-points): 35 s on 16 vCPUs (Intel Xeon).", "r²SCAN DFPT permittivity and Born charges with their ground state (8 atoms, 75 k-points, 7×7×7 k-mesh for the density and further k-points of its own for the field's response): 4.2 min on 4 vCPUs (Intel Xeon).", "Together these used 26 vCPU-minutes."]}}